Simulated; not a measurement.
{"reaction": "Y(OEt)3 + NH3 → Y(NH2)(OEt)2 + EtOH", "what": "Exchange of OEt in triethoxoyttrium with NH3, in the gas", "ligands": {"OEt": "ethoxo", "NH2": "amido"}, "about": "Each species is calculated as one uncharged molecule in vacuum, in its lowest form found, whatever its form in a real solid, liquid or vapour. Molecules are chosen to fill series, and some have never been made.", "series": ["Exchange of OEt in M(OEt)3 with NH3, in the gas", "Exchange of X in YX3 with NH3, in the gas"], "method": {"program": "The DFT code, in Gaussian basis sets, with all electrons and scalar relativity (X2C).", "structures": "Shapes, conformers and spins were searched with the learned potential OrbMol-v2. The lowest few of each spin were then relaxed in PBE0-D3(BJ), which also gave the harmonic vibrations. That used x2c-TZVPPall on C and H, and the energies' basis on other atoms.", "energies": "Single points on those structures, each with a search for lower electronic states, in x2c-TZVPPall (quadruple zeta from K on) with added diffuse functions, and with no counterpoise correction. Open shells are unrestricted, and so is a singlet where that lowers it. Each species has the spin that is lowest in ωB97M-V, which is the main method. ωB97M(2) is a double hybrid.", "CCSD(T)": "On restricted Hartree–Fock orbitals, in x2c-TZVPPall, plus MP2's change on going to x2c-QZVPPall with added diffuse functions. Hf to Hg instead have cc-pwCVTZ-PP and cc-pwCVQZ-PP, with core potentials. The valence is correlated, with any shells just under it, and the rest is frozen. It isn't extrapolated to a complete basis.", "thermal_terms": "An ideal gas at 1 bar, of rigid rotors with PBE0-D3(BJ)'s unscaled harmonic vibrations. The entropy of modes under about 100 cm⁻¹ is damped by Grimme's formula. Only one conformer counts, so entropies and free energies of floppy molecules are rough. All the methods share these terms, and the spin–orbit shift.", "charges_and_bond_orders": "Intrinsic charges and spin populations come from the DFT code's own form of intrinsic atomic orbitals, and bond orders are Wiberg–Mayer indices in similar orbitals.", "spin_orbit_coupling": "Its shift is that of self-consistent two-component PBE0, in a triple-zeta basis with spin–orbit core potentials on heavy atoms. A light degenerate radical has its first-order lowering instead, and a free F, Cl or Br atom has its hydride's shift plus that lowering (an atom's from the DFT code's built-in PBE atom)."}, "check_against_measurements": "This reaction counts as unchecked, as the check had too few cases like it. On 30 measured exchange enthalpies (nearly all the mean, per ligand, of replacing all of a centre's halides, methyls or hydrides with HF or water), ωB97M-V is off by a mean of 5 kJ/mol (11%), and passes the marks that were set beforehand.", "check_of_the_search": "Of 139 random reactions that were searched again, with 2.5 times the effort and other random starts, 0 of 263 species and 2 of 32 saddles came out over 4 kJ/mol lower. The largest fall in a barrier was 41 kJ/mol (13%). The reaction enthalpies moved by a mean of 0.1 kJ/mol (0.04%). That leaves out 1 whose repeat hadn't ended.", "products_less_reactants": {"enthalpy_at_298_K_kJ_per_mol": {"ωB97M-V": 79.0, "PBE0-D3(BJ)": 78.4, "r²SCAN-D4": 81.1, "ωB97M(2)": 81.2, "CCSD(T)": 80.6}, "agreement": "The 5 values agree on its sign. They span 3 kJ/mol, or 4% of ωB97M-V's.", "its_parts_kJ_per_mol": {"ωB97M-V electronic energy": 80.9, "spin–orbit shift": 0.0, "PBE0-D3(BJ) zero-point energy": 1.0, "heating to 298 K": -2.9}, "PBE0-D3(BJ)_entropy_at_298_K_J_per_mol_K": 18, "ωB97M-V_Gibbs_energy_at_1_bar_kJ_per_mol": {"298 K": 74, "500 K": 68, "700 K": 61}, "D3(BJ)_dispersion's_part_of_PBE0's_value_kJ_per_mol": 2.1}, "barrier": {"path": "One step, in the reactant's spin, in which one molecule of the co-reactant binds to the centre, and passes a hydrogen to the leaving ligand's donor atom. No other mechanism was searched, and one may be faster. Any complex of the two reactants isn't calculated here. Where a Lewis acid meets a base such as NH3 or H2O, the barrier from their complex can be higher by 100 kJ/mol or more.", "search": "It's the lowest found in 48 tries with the learned potential OrbMol-v2, refined in PBE0-D3(BJ). Only the potential's own saddle, which lies close by, was followed downhill to both sides.", "check_against_measurements": "This kind of step is unchecked, as the check had no such case. A check on 9 measured activation energies (of β-hydride elimination from alkyls of B, Al and Ga, and of the decay of SiH4, Si2H6 and GeH4) missed its marks, as only 5 gave a saddle in PBE0. With ωB97M-V added for such saddles, 9 of the same cases give one, and ωB97M-V is off by a mean of 10 kJ/mol (6.3%), and most on Si2H6, whose saddle lies under its products. Its changes between like molecules are 83% off, and too few are clear for a verdict.", "notes": ["The saddle lies below the separate reactants, which first bind to each other.", "In enthalpy the saddle lies below the separate products, so parting those takes more than this barrier."], "from_the_separate_reactants_to_the_saddle_without_tunnelling": {"enthalpy_at_298_K_kJ_per_mol": {"ωB97M-V": -26.9, "PBE0-D3(BJ)": -32.7, "r²SCAN-D4": -32.3, "ωB97M(2)": -25.9, "CCSD(T)": -30.1}, "agreement": "The 5 values agree on its sign. They span 7 kJ/mol, or 25% of ωB97M-V's.", "its_parts_kJ_per_mol": {"ωB97M-V electronic energy": -21.9, "spin–orbit shift": 0.0, "PBE0-D3(BJ) zero-point energy": -0.1, "heating to 298 K": -5.0}, "PBE0-D3(BJ)_entropy_at_298_K_J_per_mol_K": -173, "ωB97M-V_Gibbs_energy_at_1_bar_kJ_per_mol": {"298 K": 25, "500 K": 60, "700 K": 96}, "D3(BJ)_dispersion's_part_of_PBE0's_value_kJ_per_mol": -11.3}, "saddle_in_PBE0-D3(BJ)": {"imaginary_wavenumber_cm⁻¹": 240, "breaking": [{"bond": "N–H", "length_Å": 1.524, "order": 0.29}, {"bond": "Y–O", "length_Å": 2.309, "order": 0.36}], "forming": [{"bond": "O–H", "length_Å": 1.081, "order": 0.53}, {"bond": "Y–N", "length_Å": 2.296, "order": 0.57}], "moving_hydrogen's_intrinsic_charge_e": 0.35, "centre's_intrinsic_charge_e": 1.39, "atoms_Å": "Y 0.000 0.000 0.000; C 0.277 0.826 -4.028; C 1.115 1.391 -2.897; O 0.742 0.877 -1.665; H 0.380 -0.260 -4.075; H 0.586 1.242 -4.991; H -0.779 1.060 -3.876; H 1.023 2.486 -2.889; H 2.175 1.172 -3.088; C -2.468 1.895 2.332; C -1.099 1.618 2.906; O -0.179 1.345 1.868; H -2.432 2.745 1.648; H -2.844 1.025 1.789; H -3.178 2.130 3.127; H -0.744 2.480 3.479; H -1.143 0.763 3.591; C -3.879 -1.654 0.369; C -2.641 -2.112 -0.378; O -1.560 -1.279 -0.140; H -3.691 -1.636 1.445; H -4.722 -2.323 0.179; H -4.165 -0.648 0.054; H -2.862 -2.150 -1.454; H -2.397 -3.140 -0.074; N 1.497 -0.501 1.667; H 0.612 0.654 2.121; H 1.422 -1.325 2.250; H 2.482 -0.266 1.644"}}, "rates": {"method": "Transition-state theory for this one path, with no tunnelling or recrossing, for a free precursor molecule in 100 Pa of the co-reactant. It's capped where the step or its reverse would outrun the collisions of hard spheres 5 Å across. Where the two bind by over about 90 kJ/mol, most of the precursor can be held as their complex, and reacts more slowly than this. It's the forward rate alone, in the high-pressure limit, so a small molecule at a reactor's pressure can be far slower, and a surface far faster. The rates aren't checked against measurements, and an error of 10 kJ/mol changes one 8-fold at 300 °C. The methods share their entropies, whose error can be tenfold too, and isn't in the spread.", "200 °C": {"log10_of_the_rate_per_s": {"ωB97M-V": -0.8, "PBE0-D3(BJ)": -0.7, "r²SCAN-D4": -1.0, "ωB97M(2)": -1.0, "CCSD(T)": -1.0}, "spread_across_methods_in_powers_of_ten": 0.3, "in_ωB97M-V": {"set_by": "the products' parting", "ΔH_kJ_per_mol": 79, "log10_of_the_prefactor_of_exp(−ΔH/RT)_per_s": 8.0}}, "300 °C": {"log10_of_the_rate_per_s": {"ωB97M-V": 0.8, "PBE0-D3(BJ)": 0.8, "r²SCAN-D4": 0.6, "ωB97M(2)": 0.6, "CCSD(T)": 0.6}, "spread_across_methods_in_powers_of_ten": 0.3, "in_ωB97M-V": {"set_by": "the products' parting", "ΔH_kJ_per_mol": 80, "log10_of_the_prefactor_of_exp(−ΔH/RT)_per_s": 8.0}}, "400 °C": {"log10_of_the_rate_per_s": {"ωB97M-V": 1.9, "PBE0-D3(BJ)": 2.0, "r²SCAN-D4": 1.7, "ωB97M(2)": 1.7, "CCSD(T)": 1.8}, "spread_across_methods_in_powers_of_ten": 0.2, "in_ωB97M-V": {"set_by": "the products' parting", "ΔH_kJ_per_mol": 80, "log10_of_the_prefactor_of_exp(−ΔH/RT)_per_s": 8.1}}}, "species": [{"species": "Y(OEt)3", "name": "triethoxoyttrium", "formula": "C6H15O3Y", "spin": "singlet", "starts_relaxed": {"by the learned potential": 48, "by DFT, until clearly higher": 3}, "in_PBE0-D3(BJ)": {"bonds_to_the_centre": [{"ligand": "OEt", "count": 3, "distances_Å": {"Y–O": 2.026}, "bond_order": 0.88, "relaxed_force_constant_N_per_m": 291, "ligand's_intrinsic_charge_e": -0.48}], "angles_degrees": {"O–Y–O": [120]}, "centre's_charge_e": {"intrinsic": 1.43, "Bader": 2.24}, "dipole_moment_D": 0.07, "highest_filled_level_eV": -7.09, "orbital_gap_eV": 5.71, "zero_point_energy_kJ_per_mol": 547.0, "entropy_at_298_K_J_per_mol_K": 557, "strongest_harmonic_infrared_bands_[cm⁻¹,km/mol]": [[515, 163], [1195, 1368], [2978, 342], [3002, 130], [3118, 236]], "atoms_Å": "Y 0.000 0.000 0.000; C 3.583 0.639 -2.094; C 2.152 0.981 -2.460; O 1.260 0.592 -1.473; H 3.869 1.137 -1.165; H 4.274 0.955 -2.880; H 3.695 -0.438 -1.954; H 1.896 0.495 -3.413; H 2.073 2.064 -2.631; C -1.543 1.493 3.584; C -0.163 1.654 2.978; O -0.053 1.001 1.759; H -2.304 1.910 2.921; H -1.771 0.436 3.741; H -1.610 2.006 4.547; H 0.057 2.724 2.851; H 0.589 1.265 3.679; C -2.753 -2.993 0.937; C -2.058 -2.693 -0.376; O -1.203 -1.605 -0.276; H -2.021 -3.218 1.715; H -3.423 -3.850 0.838; H -3.342 -2.133 1.264; H -2.813 -2.502 -1.152; H -1.498 -3.580 -0.703"}}, {"species": "NH3", "name": "ammonia", "formula": "H3N", "smiles": "N", "spin": "singlet"}, {"species": "Y(NH2)(OEt)2", "name": "amidodiethoxoyttrium", "formula": "C4H12NO2Y", "spin": "singlet", "starts_relaxed": {"by the learned potential": 40, "by DFT, until clearly higher": 3}, "in_PBE0-D3(BJ)": {"bonds_to_the_centre": [{"ligand": "NH2", "count": 1, "distances_Å": {"Y–N": 2.154}, "bond_order": 0.94, "relaxed_force_constant_N_per_m": 227, "ligand's_intrinsic_charge_e": -0.47}, {"ligand": "OEt", "count": 2, "distances_Å": {"Y–O": 2.025}, "bond_order": 0.9, "relaxed_force_constant_N_per_m": 289, "ligand's_intrinsic_charge_e": -0.47}], "angles_degrees": {"N–Y–O": [117], "O–Y–O": [126]}, "centre's_charge_e": {"intrinsic": 1.41, "Bader": 2.21}, "dipole_moment_D": 0.36, "highest_filled_level_eV": -6.51, "orbital_gap_eV": 5.21, "zero_point_energy_kJ_per_mol": 428.1, "entropy_at_298_K_J_per_mol_K": 497, "strongest_harmonic_infrared_bands_[cm⁻¹,km/mol]": [[516, 301], [550, 190], [1193, 684], [1222, 212], [2980, 228]], "atoms_Å": "Y 0.000 0.000 0.000; N -1.454 -1.374 0.798; H -1.887 -2.152 0.316; H -1.847 -1.374 1.732; C 0.902 3.859 1.313; C 1.154 2.522 1.983; O 0.662 1.464 1.232; H 1.294 4.680 1.918; H -0.169 4.020 1.173; H 1.384 3.894 0.334; H 0.691 2.522 2.979; H 2.235 2.397 2.143; C 0.139 0.456 -4.170; C 0.999 -0.376 -3.240; O 0.578 -0.277 -1.921; H -0.903 0.132 -4.119; H 0.477 0.362 -5.204; H 0.183 1.511 -3.891; H 2.045 -0.052 -3.328; H 0.969 -1.426 -3.563"}}, {"species": "EtOH", "name": "ethanol", "formula": "C2H6O", "smiles": "CCO", "spin": "singlet"}], "run_times": ["search over shapes, conformers and spins, with the learned potential OrbMol-v2, 4 runs (4 to 25 atoms): 11 to 136 s each on 4 vCPUs (AMD EPYC).", "PBE0-D3(BJ) relaxations and vibrations, in the DFT code (25 atoms): 295 s on 16 vCPUs (AMD EPYC).", "single points in four functionals, with PBE0's charges and bond orders, in the DFT code, 2 runs (25 to 29 atoms): 121 to 159 s each on 16 vCPUs (AMD EPYC).", "PBE0-D3(BJ) relaxations and vibrations, in the DFT code, 2 runs (4 to 9 atoms): 7 to 13 s each on 4 vCPUs (AMD EPYC).", "single points in four functionals, with PBE0's charges and bond orders, in the DFT code, 2 runs (4 to 9 atoms): 15 to 28 s each on 4 vCPUs (AMD EPYC).", "PBE0-D3(BJ) relaxations and vibrations, in the DFT code (20 atoms): 325 s on 8 vCPUs (AMD EPYC).", "single points in four functionals, with PBE0's charges and bond orders, in the DFT code (20 atoms): 183 s on 8 vCPUs (AMD EPYC).", "PBE0 single points without and with spin–orbit coupling, in the DFT code, 3 runs (20 to 29 atoms): 16 to 25 s each on 8 vCPUs (AMD EPYC).", "CCSD(T) in a triple-zeta basis, and MP2 in a quadruple-zeta one, in the DFT code, 2 runs (25 to 29 atoms): 31 to 42 s each on one H200.", "PBE0 single points without and with spin–orbit coupling, in the DFT code, 2 runs (4 to 9 atoms): 3 to 4 s each on 4 vCPUs (AMD EPYC).", "CCSD(T) in a triple-zeta basis, and MP2 in a quadruple-zeta one, in the DFT code (4 atoms): 3 s on 4 vCPUs (AMD EPYC).", "CCSD(T) in a triple-zeta basis, and MP2 in a quadruple-zeta one, in the DFT code (20 atoms): 308 s on 32 vCPUs (AMD EPYC).", "CCSD(T) in a triple-zeta basis, and MP2 in a quadruple-zeta one, in the DFT code (9 atoms): 7 s on 8 vCPUs (AMD EPYC).", "search for the saddle point, with the learned potential OrbMol-v2 (29 atoms): 931 s on 4 vCPUs (AMD EPYC).", "PBE0-D3(BJ) saddle search and vibrations, in the DFT code (29 atoms): 186 s on 16 vCPUs (AMD EPYC)."]}